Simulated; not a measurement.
{"material": "amorphous Al₄₄Hf₂₈La₂₂Zr₆ oxynitride with 43% N", "family": "amorphous high-κ oxides", "design": {"base": "Al", "second": "La", "second_percent": 22, "third": "Zr", "third_percent": 6, "fourth": "Hf", "fourth_percent": 28, "nitrogen": 43}, "nominal_atomic_percent": {"Al": 18.53, "Hf": 11.79, "La": 9.27, "N": 24.89, "O": 32.99, "Zr": 2.53}, "method": "One cell of this glass, which learned potentials quenched from the melt and DFT then relaxed. One cell's values scatter about the glass's. Springs kept the hot anions from pairing. So fast a quench leaves more disorder than a real glass has, and the composition may really crystallise or unmix. VASP then calculated the cells in r²SCAN+rVV10 at one k-point, without spin. A cell counts as relaxed if no force is over 0.15 eV/Å. A learned potential proposes how the ions follow a strain or a field, and directions in which it slides are pinned. That can leave one cell's modulus a fifth too high. The moduli are Voigt's averages, an upper bound. Neighbours are counted within 1.32 times the cation's usual distance to its three nearest anions, and their means are over the cations. The mean bond length averages each kind of bond's median. The formation energy is from the elements' crystals and molecules, whose runs had their own cutoff and k-meshes, with no correction. The electrons' responses are plain r²SCAN's. The spectrum is of independent electrons on a finer mesh, with the empty bands raised by HSE06's shift. Tauc's line is fitted where α is 30,000 to 200,000 per cm, and no gap is given where it ends well below the cells' lowest transitions. The index is at 633 nm, from ε∞ in a finite field, with that spectrum's dispersion.", "check_against_measurements": {"summary": "Against measurements on dense films and bulk glasses of oxides and oxynitrides, this method's mean error, and its root-mean-square error in a change, were: density 1% low and 5% (45 cases); Young's modulus 18% low and 21% (29 cases); index 1% high and 3% (34 cases); dielectric constant κ 3% low and 37% (76 cases); Tauc gap 13% low and 23% (31 cases, and 1 with no value). Over amorphous materials of all sorts, they were 1% high and 2% for 50 bond lengths, and 1% high and 13% for 53 coordination numbers. No formation energy or thermal conductivity was compared.", "properties": {"density": {"bar": "met", "least_change_taken_as_resolved": "12%"}, "Young's modulus": {"bar": "missed, with an error in a change of 21% (23% among films), against a bar of 11% and 64% for predicting no change", "least_change_taken_as_resolved": "26%"}, "refractive index": {"bar": "missed, with an error in a change of 4.1% among films, against a bar of 3.5% and 19% for predicting no change", "least_change_taken_as_resolved": "7%"}, "dielectric constant κ": {"bar": "missed, with an error in a change of 37% (45% among films), against a bar of 15% and 90% for predicting no change", "least_change_taken_as_resolved": "57%"}, "Tauc gap": {"bar": "missed, with an error in a change of 23%, against a bar of 9% and 39% for predicting no change", "least_change_taken_as_resolved": "26%"}, "mean bond length": {"bar": "missed, with an error in a change of 2.7% among films, against a bar of 2% and 22% for predicting no change", "least_change_taken_as_resolved": "4%"}, "mean coordination number": {"bar": "missed, with an error in a change of 13% (15% among films), against a bar of 10% and 69% for predicting no change", "least_change_taken_as_resolved": "17%"}}}, "atoms_in_the_cell": {"Al": 18, "Hf": 12, "La": 9, "N": 25, "O": 33, "Zr": 3}, "density_g_per_cm3": 5.857, "youngs_modulus_gpa": 114.723, "mean_coordination": 5.143, "mean_bond_length_angstrom": 2.158, "formation_energy_ev_per_atom": -2.599, "bulk_modulus_gpa": 91.477, "shear_modulus_gpa": 44.433, "failures": [], "structure_from_the_learned_potential": {"cubic_cell_side_angstrom": 11.24, "positions_angstrom": {"Al": [[3.533, 10.765, 3.767], [4.247, 2.602, 8.55], [2.581, 4.597, 0.264], [3.853, 0.114, 6.796], [8.183, 6.511, 9.926], [1.599, 6.958, 1.945], [10.272, 5.485, 2.411], [8.822, 1.913, 0.311], [1.721, 3.788, 2.585], [2.093, 0.3, 9.328], [7.724, 1.447, 4.905], [5.629, 8.189, 2.939], [8.168, 6.227, 3.646], [4.422, 5.87, 2.318], [1.561, 8.821, 4.433], [6.184, 9.744, 5.183], [3.024, 1.687, 0.08], [6.569, 3.713, 5.979]], "Hf": [[10.738, 6.236, 7.67], [1.639, 3.982, 8.49], [6.325, 0.644, 10.719], [5.999, 6.255, 5.629], [3.823, 8.65, 7.376], [9.784, 11.012, 9.752], [6.982, 6.318, 1.133], [7.321, 3.554, 2.883], [8.176, 8.372, 7.368], [5.872, 3.615, 0.138], [0.507, 6.984, 10.553], [0.085, 2.782, 10.905]], "La": [[5.074, 5.842, 8.968], [2.699, 5.587, 5.324], [8.395, 3.568, 8.759], [9.998, 3.947, 5.18], [9.339, 8.902, 4.412], [6.969, 0.361, 7.683], [0.526, 10.314, 1.279], [4.067, 9.068, 11.204], [0.294, 9.545, 7.268]], "N": [[7.489, 7.788, 2.792], [6.155, 1.973, 4.013], [8.492, 5.125, 2.135], [1.9, 2.921, 0.921], [10.49, 1.039, 0.269], [4.808, 4.194, 5.338], [1.415, 5.154, 10.173], [5.05, 7.352, 1.357], [2.657, 5.393, 1.975], [7.041, 5.082, 10.509], [7.716, 2.352, 6.532], [6.609, 10.524, 0.989], [7.218, 2.187, 1.209], [7.944, 7.658, 0.006], [7.419, 4.924, 4.719], [0.97, 5.02, 6.851], [8.928, 10.17, 8.024], [7.034, 8.103, 5.631], [1.767, 8.151, 0.507], [5.704, 4.578, 1.959], [5.204, 9.904, 3.595], [5.135, 10.046, 6.662], [9.933, 7.758, 6.669], [2.7, 2.034, 9.432], [8.175, 1.109, 9.907]], "O": [[11.209, 6.404, 1.295], [11.176, 2.92, 8.929], [2.207, 9.854, 3.162], [9.406, 4.818, 7.183], [0.718, 7.691, 8.685], [9.52, 3.503, 11.1], [4.758, 1.627, 0.522], [5.811, 2.539, 9.418], [0.053, 4.184, 3.011], [9.895, 6.379, 3.975], [5.388, 10.783, 9.47], [3.841, 1.015, 2.865], [6.477, 4.933, 7.29], [9.976, 9.513, 11.004], [9.887, 6.202, 9.582], [2.331, 8.5, 6.018], [9.81, 9.731, 2.395], [2.442, 3.359, 4.12], [4.838, 6.765, 3.922], [0.413, 11.163, 9.04], [1.509, 7.258, 3.677], [2.492, 11.189, 11.076], [4.535, 1.708, 7.017], [4.39, 6.817, 6.783], [7.589, 10.917, 5.139], [4.144, 4.426, 10.766], [4.02, 7.987, 9.231], [7.269, 7.163, 8.586], [0.148, 9.692, 4.972], [8.852, 2.37, 3.894], [3.135, 0.402, 5.252], [2.769, 10.555, 7.981], [3.612, 4.166, 8.01]], "Zr": [[8.27, 9.224, 1.13], [5.764, 0.7, 2.387], [4.139, 2.415, 4.747]]}}, "structure_relaxed_by_dft": {"cubic_cell_side_angstrom": 11.256, "positions_angstrom": {"Al": [[3.543, 10.786, 3.774], [4.253, 2.605, 8.562], [2.581, 4.592, 0.262], [3.871, 0.111, 6.806], [8.184, 6.52, 9.945], [1.604, 6.958, 1.951], [10.288, 5.492, 2.416], [8.83, 1.915, 0.31], [1.73, 3.795, 2.595], [2.104, 0.293, 9.34], [7.741, 1.46, 4.905], [5.626, 8.202, 2.944], [8.179, 6.233, 3.639], [4.423, 5.871, 2.32], [1.575, 8.829, 4.442], [6.197, 9.761, 5.182], [3.023, 1.687, 0.085], [6.581, 3.73, 5.977]], "Hf": [[10.746, 6.25, 7.705], [1.638, 3.971, 8.498], [6.322, 0.652, 10.729], [6.02, 6.272, 5.638], [3.831, 8.671, 7.397], [9.802, 11.041, 9.764], [6.979, 6.338, 1.141], [7.354, 3.567, 2.884], [8.184, 8.389, 7.39], [5.87, 3.619, 0.148], [0.509, 6.982, 10.574], [0.086, 2.804, 10.923]], "La": [[5.085, 5.841, 8.973], [2.717, 5.599, 5.346], [8.359, 3.572, 8.779], [9.997, 3.98, 5.208], [9.356, 8.901, 4.42], [6.985, 0.368, 7.684], [0.514, 10.315, 1.277], [4.073, 9.077, 11.226], [0.306, 9.539, 7.29]], "N": [[7.488, 7.788, 2.785], [6.172, 1.987, 4.019], [8.505, 5.141, 2.132], [1.903, 2.921, 0.931], [10.51, 1.041, 0.259], [4.821, 4.216, 5.339], [1.39, 5.126, 10.194], [5.042, 7.362, 1.366], [2.658, 5.393, 1.971], [7.045, 5.089, 10.508], [7.72, 2.364, 6.534], [6.618, 10.547, 0.997], [7.217, 2.188, 1.207], [7.908, 7.687, 11.237], [7.443, 4.931, 4.715], [0.957, 5.018, 6.86], [8.948, 10.192, 8.033], [7.059, 8.125, 5.637], [1.763, 8.158, 0.511], [5.726, 4.597, 1.958], [5.212, 9.922, 3.596], [5.159, 10.056, 6.672], [9.949, 7.78, 6.699], [2.711, 2.03, 9.449], [8.179, 1.118, 9.914]], "O": [[11.224, 6.411, 1.296], [11.204, 2.889, 8.941], [2.207, 9.881, 3.174], [9.413, 4.825, 7.22], [0.747, 7.679, 8.699], [9.523, 3.505, 11.11], [4.757, 1.632, 0.52], [5.819, 2.552, 9.429], [0.06, 4.195, 3.018], [9.9, 6.398, 3.976], [5.38, 10.804, 9.483], [3.85, 1.02, 2.867], [6.488, 4.944, 7.291], [9.964, 9.529, 11.01], [9.898, 6.245, 9.615], [2.348, 8.506, 6.025], [9.824, 9.718, 2.388], [2.464, 3.373, 4.131], [4.855, 6.767, 3.932], [0.424, 11.161, 9.055], [1.518, 7.269, 3.68], [2.492, 11.203, 11.093], [4.539, 1.711, 7.034], [4.418, 6.847, 6.784], [7.597, 10.943, 5.135], [4.147, 4.434, 10.783], [4.058, 7.984, 9.246], [7.282, 7.156, 8.587], [0.151, 9.684, 4.988], [8.871, 2.377, 3.895], [3.16, 0.402, 5.262], [2.785, 10.564, 7.995], [3.608, 4.172, 8.027]], "Zr": [[8.269, 9.235, 1.126], [5.774, 0.714, 2.394], [4.158, 2.429, 4.763]]}}, "run_times": ["melt and quench on the learned potential PET-MAD-S 1.6 (with VASP's single points, to correct its pressure), 6 runs (97 to 102 atoms): 4,643 to 4,968 s each on 4 vCPUs (Intel Xeon).", "r²SCAN+rVV10 relaxation in VASP, 6 runs (97 to 102 atoms): 280 to 1,202 s each on 16 vCPUs (AMD EPYC, Intel Xeon).", "r²SCAN response to a field in VASP, 4 runs (100 to 102 atoms): 1,619 to 2,614 s each on 16 vCPUs (AMD EPYC, Intel Xeon).", "r²SCAN+rVV10 force constants in VASP, 4 runs (100 to 102 atoms): 665 to 1,990 s each on 16 vCPUs (AMD EPYC, Intel Xeon).", "r²SCAN+rVV10 elastic constants in VASP, 6 runs (97 to 102 atoms): 1,460 to 2,366 s each on 16 vCPUs (AMD EPYC, Intel Xeon).", "HSE06 levels in VASP, 4 runs (100 to 102 atoms): 276 to 429 s each on 16 vCPUs (AMD EPYC, Intel Xeon).", "r²SCAN optical spectrum in VASP, 4 runs (100 to 102 atoms): 751 to 1,118 s each on 16 vCPUs (AMD EPYC, Intel Xeon)."]}